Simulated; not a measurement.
{"material": "Si₀.₈₁₂₅Ge₀.₁₈₇₅/Si on Si₀.₈₇₅Ge₀.₁₂₅(001)", "family": "junctions of silicon, germanium and tin", "design": {"substrate": "Si0.875Ge0.125", "face": "001", "first": "Si0.8125Ge0.1875", "second": "Si"}, "junction": "Si₀.₈₁₂₅Ge₀.₁₈₇₅/Si on Si₀.₈₇₅Ge₀.₁₂₅(001)", "substrate": "Si0.875Ge0.125", "face": "001", "method": "VASP. Each layer is strained to the substrate's lattice and relaxed in r²SCAN+rVV10. Its band edges are HSE06's, plus the shift that spin–orbit coupling gives the valence edge in r²SCAN. A superlattice of the two, relaxed in r²SCAN, lines them up. An alloy's conduction edge is the centre of its lowest unfolded valley. Its valence edge comes from the centre of its cell's three top levels, split again by the standard three-band formula, with its parents' calculated splitting under this strain and the cell's own strength of spin–orbit coupling.", "check_against_measurements": {"summary": "Against 19 measured junctions on (001), the barrier for holes missed by 0.10 eV on average, which passed narrowly. Most were measured by only one laboratory each, 17 have pure silicon as one side, and only three differ in tin, by up to 10%. The four barriers for electrons all join silicon to alloys with at most 35% germanium, so those in germanium-rich or tin alloys are unchecked, as are junctions of germanium with its tin alloys, the (110) face and the gaps.", "properties": {"barrier for holes": {"bar": "met", "least_change_taken_as_resolved": "0.2 eV"}, "barrier for electrons": {"bar": "missed, with only four measured junctions against the six needed, though those were 0.05 eV off on average", "least_change_taken_as_resolved": "0.2 eV"}}}, "limits": "The atoms are at rest and the interfaces abrupt. Each layer is taken as coherent and uniform, whether or not it could be grown so. This method's gaps are mostly too small, by up to about 0.3 eV in cubic III–V compounds, 0.5 in cubic II–VI ones and 0.9 in ZnO, so it can close a narrow gap that is really open. Against the centre of the top levels in cells of 256 atoms, in r²SCAN without spin–orbit coupling, an alloy's valence edge was mostly within 0.04 eV, but up to 0.12 too low in alloys of very unlike anions, whose highest, partly localised level lay up to 0.18 above it. The small cell also mixes the valleys, so the conduction edge can lie 0.3 eV above the cell's lowest level, and is then uncertain by about 0.1.", "definition": "A barrier is the step in energy that a carrier meets in passing from the first layer into the second, as the mean of the superlattice's two interfaces. For electrons it is the second layer's conduction edge less the first's, and for holes the first layer's valence edge less the second's.", "barriers_eV": {"HSE06": {"electrons": -0.134, "holes": 0.112}, "HSE06 with spin–orbit coupling": {"electrons": -0.134, "holes": 0.14}}, "alignment_as_calculated": "of type II, with electrons in the second layer and holes in the first, whose edges lie 0.91 eV apart, though its smaller barrier is near enough to zero for the method's error to change the type", "first_layer": {"material": "Si0.8125Ge0.1875", "cell": "one special quasirandom structure of 32 atoms", "unstrained_a_by_Vegards_law_A": 5.473, "mean_strain_in_plane_percent": -0.26, "strain_along_growth_axis_percent": 0.02, "mean_tensile_stress_in_plane_GPa": -0.3, "mean_bond_lengths_A": {"Ge–Ge": 2.429, "Si–Ge": 2.386, "Si–Si": 2.354}, "band_gap_eV": {"HSE06": 1.074, "HSE06 with spin–orbit coupling": 1.041}, "HSE06_valleys_above_conduction_edge_eV": {"Δ": [0.0, 0.0, 0.01], "X": [0.09, 0.09, 0.12], "L": [0.88, 0.86, 0.86, 0.87], "Γ": [2.1]}, "splitting_of_top_two_valence_bands_from_its_parents_under_this_strain_eV": 0.021, "small_cells_own_highest_level_above_the_valence_edge_eV": -0.001, "structure_before_relaxing": {"cell_A": [[7.72, 0.0, 0.0], [0.0, 7.72, 0.0], [0.0, 0.0, 10.972]], "symbols": ["Si", "Si", "Si", "Si", "Si", "Si", "Ge", "Si", "Si", "Ge", "Si", "Si", "Si", "Si", "Si", "Si", "Si", "Ge", "Ge", "Si", "Si", "Si", "Si", "Ge", "Si", "Si", "Si", "Si", "Si", "Si", "Si", "Ge"], "positions_A": [[0.0, 0.0, 0.686], [1.93, 0.0, 2.057], [1.93, 1.93, 3.429], [0.0, 1.93, 4.8], [0.0, 0.0, 6.172], [1.93, 0.0, 7.544], [1.93, 1.93, 8.915], [0.0, 1.93, 10.287], [0.0, 3.86, 0.686], [1.93, 3.86, 2.057], [1.93, 5.79, 3.429], [0.0, 5.79, 4.8], [0.0, 3.86, 6.172], [1.93, 3.86, 7.544], [1.93, 5.79, 8.915], [0.0, 5.79, 10.287], [3.86, 0.0, 0.686], [5.79, 0.0, 2.057], [5.79, 1.93, 3.429], [3.86, 1.93, 4.8], [3.86, 0.0, 6.172], [5.79, 0.0, 7.544], [5.79, 1.93, 8.915], [3.86, 1.93, 10.287], [3.86, 3.86, 0.686], [5.79, 3.86, 2.057], [5.79, 5.79, 3.429], [3.86, 5.79, 4.8], [3.86, 3.86, 6.172], [5.79, 3.86, 7.544], [5.79, 5.79, 8.915], [3.86, 5.79, 10.287]]}, "structure_after_relaxing": {"cell_A": [[7.72, 0.0, 0.0], [0.0, 7.72, 0.0], [0.0, 0.0, 10.948]], "symbols": ["Si", "Si", "Si", "Si", "Si", "Si", "Ge", "Si", "Si", "Ge", "Si", "Si", "Si", "Si", "Si", "Si", "Si", "Ge", "Ge", "Si", "Si", "Si", "Si", "Ge", "Si", "Si", "Si", "Si", "Si", "Si", "Si", "Ge"], "positions_A": [[0.023, -0.006, 0.664], [1.922, -0.001, 2.064], [1.927, 1.906, 3.446], [0.024, 1.929, 4.819], [-0.003, -0.007, 6.153], [1.924, -0.027, 7.502], [1.905, 1.934, 8.871], [-0.024, 1.931, 10.273], [-0.023, 3.868, 0.664], [1.924, 3.86, 2.064], [1.927, 5.813, 3.445], [-0.003, 5.79, 4.793], [0.004, 3.866, 6.153], [1.924, 3.888, 7.502], [1.905, 5.787, 8.87], [0.003, 5.791, 10.247], [3.836, -0.007, 0.704], [5.796, -0.029, 2.047], [5.793, 1.955, 3.447], [3.836, 1.929, 4.82], [3.864, -0.008, 6.164], [5.798, -0.0, 7.518], [5.815, 1.926, 8.873], [3.886, 1.93, 10.277], [3.883, 3.869, 0.704], [5.797, 3.888, 2.048], [5.794, 5.767, 3.445], [3.863, 5.79, 4.794], [3.857, 3.867, 6.164], [5.798, 3.86, 7.518], [5.814, 5.794, 8.871], [3.856, 5.791, 10.247]]}}, "second_layer": {"material": "Si", "cell": "four atoms", "unstrained_a_by_Vegards_law_A": 5.432, "mean_strain_in_plane_percent": 0.5, "strain_along_growth_axis_percent": -0.37, "mean_tensile_stress_in_plane_GPa": 0.9, "mean_bond_lengths_A": {"Si–Si": 2.357}, "band_gap_eV": {"HSE06": 1.053, "HSE06 with spin–orbit coupling": 1.047}, "HSE06_valleys_above_conduction_edge_eV": {"Δ": [0.08, 0.08, -0.0], "X": [0.23, 0.23, 0.16], "L": [1.11, 1.11, 1.11, 1.11], "Γ": [2.2]}, "r2SCAN_splitting_of_top_two_valence_bands_eV": 0.054, "structure_before_relaxing": {"cell_A": [[3.86, 0.0, 0.0], [0.0, 3.86, 0.0], [0.0, 0.0, 5.407]], "symbols": ["Si", "Si", "Si", "Si"], "positions_A": [[0.0, 0.0, 0.676], [1.93, 0.0, 2.028], [1.93, 1.93, 3.379], [0.0, 1.93, 4.731]]}, "structure_after_relaxing": {"cell_A": [[3.86, 0.0, 0.0], [0.0, 3.86, 0.0], [0.0, 0.0, 5.412]], "symbols": ["Si", "Si", "Si", "Si"], "positions_A": [[-0.0, -0.0, 0.676], [1.93, -0.0, 2.029], [1.93, 1.93, 3.382], [0.0, 1.93, 4.735]]}}, "superlattice_before_relaxing": {"cell_A": [[7.72, 0.0, 0.0], [0.0, 7.72, 0.0], [0.0, 0.0, 32.658]], "symbols": ["Si", "Si", "Si", "Si", "Si", "Si", "Ge", "Si", "Si", "Ge", "Si", "Si", "Si", "Si", "Si", "Si", "Si", "Ge", "Ge", "Si", "Si", "Si", "Si", "Ge", "Si", "Si", "Si", "Si", "Si", "Si", "Si", "Ge", "Si", "Si", "Si", "Si", "Si", "Ge", "Si", "Si", "Si", "Ge", "Ge", "Si", "Si", "Si", "Si", "Si", "Si", "Si", "Si", "Si", "Si", "Si", "Si", "Si", "Si", "Si", "Si", "Si", "Si", "Si", "Si", "Si", "Si", "Si", "Si", "Si", "Si", "Si", "Si", "Si", "Si", "Si", "Si", "Si", "Si", "Si", "Si", "Si", "Si", "Si", "Si", "Si", "Si", "Si", "Si", "Si", "Si", "Si", "Si", "Si", "Si", "Si", "Si", "Si"], "positions_A": [[0.023, 7.714, 0.664], [1.922, 7.72, 2.064], [1.927, 1.906, 3.446], [0.024, 1.929, 4.819], [7.717, 7.713, 6.153], [1.924, 7.693, 7.502], [1.905, 1.934, 8.871], [7.696, 1.931, 10.273], [7.697, 3.868, 0.664], [1.924, 3.86, 2.064], [1.927, 5.813, 3.445], [7.717, 5.79, 4.793], [0.004, 3.866, 6.153], [1.924, 3.888, 7.502], [1.905, 5.787, 8.87], [0.003, 5.791, 10.247], [3.836, 7.713, 0.704], [5.796, 7.691, 2.047], [5.793, 1.955, 3.447], [3.836, 1.929, 4.82], [3.864, 7.713, 6.164], [5.798, 7.72, 7.518], [5.815, 1.926, 8.873], [3.886, 1.93, 10.277], [3.883, 3.869, 0.704], [5.797, 3.888, 2.048], [5.794, 5.767, 3.445], [3.863, 5.79, 4.794], [3.857, 3.867, 6.164], [5.798, 3.86, 7.518], [5.814, 5.794, 8.871], [3.856, 5.791, 10.247], [0.023, 7.714, 11.612], [1.922, 7.72, 13.012], [1.927, 1.906, 14.394], [0.024, 1.929, 15.767], [7.697, 3.868, 11.613], [1.924, 3.86, 13.012], [1.927, 5.813, 14.393], [7.717, 5.79, 15.741], [3.836, 7.713, 11.652], [5.796, 7.691, 12.995], [5.793, 1.955, 14.395], [3.836, 1.929, 15.768], [3.883, 3.869, 11.652], [5.797, 3.888, 12.996], [5.794, 5.767, 14.393], [3.863, 5.79, 15.742], [0.0, 0.0, 17.099], [1.93, 0.0, 18.452], [1.93, 1.93, 19.805], [0.0, 1.93, 21.158], [0.0, 0.0, 22.511], [1.93, 0.0, 23.864], [1.93, 1.93, 25.217], [0.0, 1.93, 26.57], [0.0, 0.0, 27.923], [1.93, 0.0, 29.276], [1.93, 1.93, 30.629], [0.0, 1.93, 31.982], [0.0, 3.86, 17.099], [1.93, 3.86, 18.452], [1.93, 5.79, 19.805], [0.0, 5.79, 21.158], [0.0, 3.86, 22.511], [1.93, 3.86, 23.864], [1.93, 5.79, 25.217], [0.0, 5.79, 26.57], [0.0, 3.86, 27.923], [1.93, 3.86, 29.276], [1.93, 5.79, 30.629], [0.0, 5.79, 31.982], [3.86, 0.0, 17.099], [5.79, 0.0, 18.452], [5.79, 1.93, 19.805], [3.86, 1.93, 21.158], [3.86, 0.0, 22.511], [5.79, 0.0, 23.864], [5.79, 1.93, 25.217], [3.86, 1.93, 26.57], [3.86, 0.0, 27.923], [5.79, 0.0, 29.276], [5.79, 1.93, 30.629], [3.86, 1.93, 31.982], [3.86, 3.86, 17.099], [5.79, 3.86, 18.452], [5.79, 5.79, 19.805], [3.86, 5.79, 21.158], [3.86, 3.86, 22.511], [5.79, 3.86, 23.864], [5.79, 5.79, 25.217], [3.86, 5.79, 26.57], [3.86, 3.86, 27.923], [5.79, 3.86, 29.276], [5.79, 5.79, 30.629], [3.86, 5.79, 31.982]]}, "superlattice_after_relaxing": {"cell_A": [[7.72, 0.0, 0.0], [0.0, 7.72, 0.0], [0.0, 0.0, 32.658]], "symbols": ["Si", "Si", "Si", "Si", "Si", "Si", "Ge", "Si", "Si", "Ge", "Si", "Si", "Si", "Si", "Si", "Si", "Si", "Ge", "Ge", "Si", "Si", "Si", "Si", "Ge", "Si", "Si", "Si", "Si", "Si", "Si", "Si", "Ge", "Si", "Si", "Si", "Si", "Si", "Ge", "Si", "Si", "Si", "Ge", "Ge", "Si", "Si", "Si", "Si", "Si", "Si", "Si", "Si", "Si", "Si", "Si", "Si", "Si", "Si", "Si", "Si", "Si", "Si", "Si", "Si", "Si", "Si", "Si", "Si", "Si", "Si", "Si", "Si", "Si", "Si", "Si", "Si", "Si", "Si", "Si", "Si", "Si", "Si", "Si", "Si", "Si", "Si", "Si", "Si", "Si", "Si", "Si", "Si", "Si", "Si", "Si", "Si", "Si"], "positions_A": [[0.029, 7.718, 0.675], [1.932, 7.72, 2.063], [1.932, 1.906, 3.445], [0.024, 1.929, 4.813], [7.716, 7.712, 6.147], [1.923, 7.692, 7.497], [1.904, 1.934, 8.866], [7.695, 1.93, 10.27], [7.703, 3.864, 0.675], [1.932, 3.86, 2.063], [1.931, 5.813, 3.443], [7.716, 5.79, 4.784], [0.003, 3.867, 6.146], [1.923, 3.888, 7.497], [1.905, 5.787, 8.865], [0.003, 5.791, 10.243], [3.831, 7.717, 0.674], [5.788, 7.696, 2.036], [5.789, 1.955, 3.444], [3.836, 1.929, 4.822], [3.865, 7.712, 6.162], [5.799, 7.72, 7.514], [5.815, 1.926, 8.868], [3.887, 1.93, 10.274], [3.878, 3.865, 0.674], [5.789, 3.883, 2.037], [5.789, 5.766, 3.433], [3.865, 5.79, 4.793], [3.858, 3.867, 6.162], [5.799, 3.86, 7.514], [5.815, 5.794, 8.866], [3.856, 5.791, 10.243], [0.022, 7.713, 11.608], [1.92, 7.719, 13.009], [1.924, 1.906, 14.39], [0.025, 1.929, 15.768], [7.696, 3.868, 11.608], [1.921, 3.86, 13.008], [1.924, 5.813, 14.39], [7.723, 5.789, 15.751], [3.836, 7.712, 11.651], [5.798, 7.688, 12.995], [5.795, 1.955, 14.391], [3.835, 1.929, 15.758], [3.884, 3.87, 11.651], [5.799, 3.891, 12.996], [5.796, 5.766, 14.4], [3.857, 5.789, 15.739], [-0.0, -0.004, 17.109], [1.931, -0.005, 18.459], [1.931, 1.928, 19.809], [-0.001, 1.93, 21.16], [-0.001, 0.0, 22.514], [1.93, 0.0, 23.866], [1.93, 1.93, 25.22], [-0.0, 1.93, 26.572], [0.001, 0.001, 27.925], [1.93, 0.002, 29.28], [1.931, 1.936, 30.633], [0.001, 1.931, 31.987], [0.01, 3.863, 17.109], [1.931, 3.865, 18.468], [1.931, 5.792, 19.818], [-0.002, 5.79, 21.163], [-0.001, 3.86, 22.514], [1.93, 3.86, 23.867], [1.93, 5.79, 25.22], [-0.0, 5.79, 26.573], [-0.002, 3.86, 27.925], [1.93, 3.858, 29.272], [1.931, 5.785, 30.623], [0.006, 5.791, 31.979], [3.86, -0.004, 17.102], [5.789, -0.0, 18.458], [5.789, 1.931, 19.807], [3.86, 1.93, 21.162], [3.861, 0.0, 22.515], [5.79, 0.0, 23.868], [5.79, 1.93, 25.22], [3.86, 1.93, 26.572], [3.859, 0.001, 27.925], [5.79, 0.001, 29.275], [5.789, 1.925, 30.634], [3.86, 1.931, 31.987], [3.849, 3.863, 17.102], [5.788, 3.86, 18.449], [5.789, 5.788, 19.807], [3.862, 5.79, 21.164], [3.86, 3.86, 22.515], [5.79, 3.86, 23.868], [5.79, 5.791, 25.22], [3.86, 5.79, 26.573], [3.862, 3.86, 27.925], [5.79, 3.86, 29.284], [5.789, 5.796, 30.633], [3.854, 5.791, 31.98]]}, "run_times": ["r²SCAN+rVV10 relaxation of a strained layer in VASP, 2 runs (4 to 32 atoms): 70 to 742 s each on 16 vCPUs (AMD EPYC).", "r²SCAN and HSE06 levels of a strained layer in VASP, 2 runs (4 to 32 atoms): 25 to 625 s each on 16 vCPUs (Intel Xeon).", "r²SCAN levels of a strained layer, without and with spin–orbit coupling, in VASP, 2 runs (4 to 32 atoms): 23 to 452 s each on 16 vCPUs (AMD EPYC, Intel Xeon).", "r²SCAN relaxation of the superlattice in VASP (96 atoms): 377 s on 60 vCPUs (AMD EPYC)."]}